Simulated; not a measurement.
{"series": "A radical breaks one of a surface atom's bonds (the etchant: H; the surface: Si(100)-(2×1), with one Br on each dimer atom; the site: 1; the atom's end groups: Br; the atom's bonds to the solid: 3; the atom that the radical attacks: the reacting one; the kind of bond: one to the solid)", "what_changes": "the bond", "about": "These values are gathered from the members' own records, and the series may have further members that aren't given here. A pair of members is compared in the methods that have both. The methods disagree on it if two put it in opposite orders, each by more than any stated margin, and it's otherwise too close to tell if one is within that margin. Signs are counted likewise. A percentage is null where the mean size is within the margin. Agreement between methods doesn't show that they're right.", "quantities": [{"quantity": "the adsorption energy, in eV", "methods_and_checks": [{"for": ["to *Si (a back bond)"], "about": "Plane-wave PAW DFT on slabs in the DFT code, with no zero-point terms. A learned potential proposed the structures, r²SCAN+rVV10 converged them, and any other method is a single point on those. For five abstractions of H from silanes and germane by H or Br atoms in the gas, whose measured activation energies are 0.03 to 0.22 eV, r²SCAN+rVV10 and HSE06-D3(BJ) gave no barrier, and CCSD(T) on r²SCAN+rVV10's paths was 67% too low, so all missed our mark. The highest step of one atom's removal didn't predict the measured activation energies of eight whole etches of Si and SiO₂, and missed our mark. Three of those, all by halogens or their atoms, had a stage for which no path to a stable product was found, and the other five were off by 0.8 eV on average (about 80%). RPBE has no dispersion term, so can put a state that dispersion binds, as it does a large adsorbed molecule, far too high. The methods' agreement is therefore also counted without it. A value “on a cluster” is a hybrid's on the slab, corrected to the named method on a cluster that is cut from it, and so isn't independent of that hybrid's."}, {"for": ["to *SiBr (a dimer bond)"], "about": "Plane-wave PAW DFT on slabs in the DFT code, with no zero-point terms. A learned potential proposed the structures, r²SCAN+rVV10 converged them, and any other method is a single point on those. For five abstractions of H from silanes and germane by H or Br atoms in the gas, whose measured activation energies are 0.03 to 0.22 eV, r²SCAN+rVV10 and HSE06-D3(BJ) gave no barrier, and CCSD(T) on r²SCAN+rVV10's paths was 67% too low, so all missed our mark. The highest step of one atom's removal didn't predict the measured activation energies of eight whole etches of Si and SiO₂, and missed our mark. Three of those, all by halogens or their atoms, had a stage for which no path to a stable product was found, and the other five were off by 0.8 eV on average (about 80%). RPBE has no dispersion term, so can put a state that dispersion binds, as it does a large adsorbed molecule, far too high. The methods' agreement is therefore also counted without it."}], "members": [{"member": "to *Si (a back bond)", "note": "Its own record lists a doubt.", "r²SCAN+rVV10": -0.09, "CCSD(T) on a cluster": -0.03, "HSE06-D3(BJ)": -0.03, "rev-vdW-DF2": -0.08, "RPBE": 0.09, "ωB97M-V on a cluster": 0.0}, {"member": "to *SiBr (a dimer bond)", "note": "Its own record lists a doubt. One of its states has partly filled levels, and so no true spin state.", "r²SCAN+rVV10": -0.09, "HSE06-D3(BJ)": -0.03, "rev-vdW-DF2": -0.08, "RPBE": 0.09}], "agreement": {"margin": 0.03, "all methods but CCSD(T) on a cluster and RPBE and ωB97M-V on a cluster": {"on_each_member's_sign": {"agree": 0, "disagree": 0, "too_close_to_tell": 2}, "on_each_pair's_order": {"agree": 0, "disagree": 0, "too_close_to_tell": 1}}, "all methods": {"on_each_member's_sign": {"agree": 0, "disagree": 2}, "on_each_pair's_order": {"agree": 0, "disagree": 0, "too_close_to_tell": 1}}, "HSE06-D3(BJ) against r²SCAN+rVV10": {"on_each_member's_sign": {"agree": 0, "disagree": 0, "too_close_to_tell": 2}, "on_each_pair's_order": {"agree": 0, "disagree": 0, "too_close_to_tell": 1}, "mean_difference": 0.06, "mean_absolute_difference_as_percent_of_the_mean_size": 66.7, "mean_absolute_difference_in_changes_between_members_as_percent_of_their_mean_size": null}, "rev-vdW-DF2 against r²SCAN+rVV10": {"on_each_member's_sign": {"agree": 2, "disagree": 0}, "on_each_pair's_order": {"agree": 0, "disagree": 0, "too_close_to_tell": 1}, "mean_difference": 0.01, "mean_absolute_difference_as_percent_of_the_mean_size": 11.1, "mean_absolute_difference_in_changes_between_members_as_percent_of_their_mean_size": null}, "RPBE against r²SCAN+rVV10": {"on_each_member's_sign": {"agree": 0, "disagree": 2}, "on_each_pair's_order": {"agree": 0, "disagree": 0, "too_close_to_tell": 1}, "mean_difference": 0.18, "mean_absolute_difference_as_percent_of_the_mean_size": 200.0, "mean_absolute_difference_in_changes_between_members_as_percent_of_their_mean_size": null}}}, {"quantity": "the reaction energy, in eV", "methods_and_checks": [{"for": ["to *Si (a back bond)"], "about": "Plane-wave PAW DFT on slabs in the DFT code, with no zero-point terms. A learned potential proposed the structures, r²SCAN+rVV10 converged them, and any other method is a single point on those. For five abstractions of H from silanes and germane by H or Br atoms in the gas, whose measured activation energies are 0.03 to 0.22 eV, r²SCAN+rVV10 and HSE06-D3(BJ) gave no barrier, and CCSD(T) on r²SCAN+rVV10's paths was 67% too low, so all missed our mark. The highest step of one atom's removal didn't predict the measured activation energies of eight whole etches of Si and SiO₂, and missed our mark. Three of those, all by halogens or their atoms, had a stage for which no path to a stable product was found, and the other five were off by 0.8 eV on average (about 80%). RPBE has no dispersion term, so can put a state that dispersion binds, as it does a large adsorbed molecule, far too high. The methods' agreement is therefore also counted without it. A value “on a cluster” is a hybrid's on the slab, corrected to the named method on a cluster that is cut from it, and so isn't independent of that hybrid's."}, {"for": ["to *SiBr (a dimer bond)"], "about": "Plane-wave PAW DFT on slabs in the DFT code, with no zero-point terms. A learned potential proposed the structures, r²SCAN+rVV10 converged them, and any other method is a single point on those. For five abstractions of H from silanes and germane by H or Br atoms in the gas, whose measured activation energies are 0.03 to 0.22 eV, r²SCAN+rVV10 and HSE06-D3(BJ) gave no barrier, and CCSD(T) on r²SCAN+rVV10's paths was 67% too low, so all missed our mark. The highest step of one atom's removal didn't predict the measured activation energies of eight whole etches of Si and SiO₂, and missed our mark. Three of those, all by halogens or their atoms, had a stage for which no path to a stable product was found, and the other five were off by 0.8 eV on average (about 80%). RPBE has no dispersion term, so can put a state that dispersion binds, as it does a large adsorbed molecule, far too high. The methods' agreement is therefore also counted without it."}], "members": [{"member": "to *Si (a back bond)", "note": "Its own record lists a doubt.", "r²SCAN+rVV10": -0.8, "CCSD(T) on a cluster": -0.71, "HSE06-D3(BJ)": -0.74, "rev-vdW-DF2": -0.89, "RPBE": -0.49, "ωB97M-V on a cluster": -0.78}, {"member": "to *SiBr (a dimer bond)", "note": "Its own record lists a doubt. One of its states has partly filled levels, and so no true spin state. It's to the lowest product found. The first search's product gives -0.89 eV in r²SCAN+rVV10.", "r²SCAN+rVV10": -1.24, "HSE06-D3(BJ)": -1.18, "rev-vdW-DF2": -1.31, "RPBE": -0.93}], "agreement": {"margin": 0.03, "all methods but CCSD(T) on a cluster and RPBE and ωB97M-V on a cluster": {"on_each_member's_sign": {"agree": 2, "disagree": 0}, "on_each_pair's_order": {"agree": 1, "disagree": 0}}, "all methods": {"on_each_member's_sign": {"agree": 2, "disagree": 0}, "on_each_pair's_order": {"agree": 1, "disagree": 0}}, "HSE06-D3(BJ) against r²SCAN+rVV10": {"on_each_member's_sign": {"agree": 2, "disagree": 0}, "on_each_pair's_order": {"agree": 1, "disagree": 0}, "mean_difference": 0.06, "mean_absolute_difference_as_percent_of_the_mean_size": 5.9, "mean_absolute_difference_in_changes_between_members_as_percent_of_their_mean_size": 0.0}, "rev-vdW-DF2 against r²SCAN+rVV10": {"on_each_member's_sign": {"agree": 2, "disagree": 0}, "on_each_pair's_order": {"agree": 1, "disagree": 0}, "mean_difference": -0.08, "mean_absolute_difference_as_percent_of_the_mean_size": 7.8, "mean_absolute_difference_in_changes_between_members_as_percent_of_their_mean_size": 4.5}, "RPBE against r²SCAN+rVV10": {"on_each_member's_sign": {"agree": 2, "disagree": 0}, "on_each_pair's_order": {"agree": 1, "disagree": 0}, "mean_difference": 0.31, "mean_absolute_difference_as_percent_of_the_mean_size": 30.4, "mean_absolute_difference_in_changes_between_members_as_percent_of_their_mean_size": 0.0}}}]}